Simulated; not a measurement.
{"formula": "Ca2P2S6", "space_group": "P2_1/c", "property": "band gap under pressure", "method": {"name": "r²SCAN, from cells of slightly less and more volume with the shape and atoms relaxed, at 0 K", "program": "dft", "known_error": "In our tests of r²SCAN on nine mostly stiff crystals without moments, the gap's dE/d ln V was on average 1.0 eV from the measured one and its dE/dP 7 meV per GPa, though a soft crystal's error per GPa can be many times that."}, "notes": ["The remaining notes are on the crystal's structure and ground state.", "The gap in r²SCAN is typically 20 to 30% too narrow, by our tests."], "caution": "Some of these results are doubtful; see the notes after them.", "structure": {"cell": {"a": 6.573, "b": 7.32, "c": 11.134, "beta": 124.06}, "sites": [["Ca", "4e", 0.213, 0.1192, 0.2523], ["P", "4e", 0.1354, 0.6086, 0.066], ["S", "4e", 0.0796, 0.1937, 0.9325], ["S", "4e", 0.2752, 0.6931, 0.9532], ["S", "4e", 0.3833, 0.0069, 0.7592]], "relaxed_in": "r²SCAN", "starting_structure": "a calculated one from the Materials Project"}, "values": {"gap_slope_with_pressure_meV_per_GPa": -12.6, "gap_slope_with_log_volume_eV": 0.47, "least_direct_gap_slope_with_log_volume_eV": 0.14, "hydrostatic_bulk_modulus_GPa": 36.9}, "ground_state": {"method": "r²SCAN", "program": "dft", "energy_above_hull_meV_per_atom": 0, "band_gap_eV": 3.52, "magnetic_order": "none"}, "notes_on_the_results": {"notes": ["With 2% less and more volume (steps of 0.02 in ln V), and the shape and atoms relaxed, the pressure changes by +0.78 and −0.70 GPa, which is a bulk modulus of 36.9 GPa. Each 1% of volume changes a by 0.36%, b by 0.30% and c by 0.34%, and the angles too.", "The r²SCAN gap changes by −10 meV when squeezed and by +8 meV when stretched, so dE/d ln V is 0.47 eV and dE/dP is −12.6 meV per GPa.", "The least direct gap changes by −3 meV when squeezed and by +2 meV when stretched, so its dE/d ln V is 0.14 eV and its dE/dP is −3.7 meV per GPa.", "A slope of under 1 eV in the volume is within the method's error, so even its sign is unsure."]}, "run_times": {"this_property": ["r²SCAN relaxation in a fixed cell, 7 runs (20 atoms, 96 k-points): from 15 s (1 step) to 61 s (4 steps) on 16 vCPUs, summing to 3.7 min.", "r²SCAN single point with band energies, 3 runs (20 atoms, 24 k-points, bands at 37 k-points): 7 to 9 s each on 16 vCPUs (AMD EPYC), summing to 25 s.", "Together these used 66 vCPU-minutes."]}}